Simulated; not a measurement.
{"property": "hyperfine couplings of a paramagnetic defect, as ESR and ENDOR would see them", "host": "monoclinic HfO₂", "formula": "HfO2", "defect": "F on a site of O next to an interstitial F", "symbol": "F_O–F_i", "charge": 1, "spin_S": "1/2", "lies_on": "site 2 of O's 2 kinds (3 Hf at a mean 2.08 Å in the crystal)", "method": "Every coupling is calculated by DFT, and not measured, in the plane-wave PAW program VASP 6.6.1 (a patched build), with the tensors as in Szász, Hornos, Marsman and Gali (Phys. Rev. B 88, 075202). Each is under its method's name: the screened hybrid HSE06; DD-PBE0, an unscreened hybrid with a share of 1/ε∞ = 0.22 of exact exchange (with ε∞ from r²SCAN in our DFT code); the meta-GGA r²SCAN; or the GGA PBEsol. With less exact exchange a trapped carrier tends to spread further. The cell has 144 sites, on r²SCAN's lattice from our DFT code, with the Γ point alone, a cutoff of 400 eV and the PAW files F, Hf_sv and O. The starting structure and the spin came from an earlier search over sites, shapes and spins, in r²SCAN and HSE06 in our DFT code. HSE06 relaxed it at that spin, aiming at forces under 0.05 eV/Å. Each method was then made self-consistent at that one structure and spin, from HSE06's orbitals. The contact term includes VASP's perturbative term for the core's polarisation at F and O, which VASP finds with a GGA's potential in every method. It leaves out the frozen core's polarisation at Hf. No quadrupole coupling is given for Hf, as the field gradient there depends too much on the PAW file or on spin–orbit coupling. The calculation is scalar-relativistic, with no spin–orbit coupling, and so has no g shift and no orbital term. It has no vibrations either. Nuclear spins, moments and abundances are from EasySpin's table, after Stone (IAEA INDC(NDS)-0658 and 0650).", "lab_check": "For nuclei other than transition-metal guests' own, the method passed its check against 73 measured couplings of 45 centres: HSE06's median error in a coupling's size was 7%, with 65 within 30%. DD-PBE0's was 7%, r²SCAN's 10% and PBEsol's 19%. HSE06's median error in 16 measured quadrupole couplings' sizes was 8%, and 58 of 71 centres had the point group of their source's model. Signs weren't checked, and many of the measured values were read from abstracts or from others' tables. Another 8 measured centres have no finished calculation.", "known_error": "In tests in HSE06 on a few centres, the largest coupling of the atom with the most spin changed by up to 7% in a cell twice as large (5 centres, in SiC, AlN, Si₃N₄ and HfO₂), by up to 3% with a higher cutoff and finer grids (9 centres), and by under 1% when relaxed further (10). In the first two of those tests, weaker couplings changed by up to 11% and 6%. All of those were at the Γ point. For five more centres in smaller cells of InGaZnO₄, In₂O₃ and ZnO, three of them at a mean-value point, the higher cutoff and finer grids changed none by over 4%. In narrower gaps the spin reaches further, and the errors are larger: for Se⁺ in Si, in PBEsol, 512 sites on a mesh changed the nearest Si's coupling by about 20%, and a weaker one by over a factor of two. Each PAW file was tested on a few small radicals or free ions, against all-electron X2C in PySCF in the same functional, with the coupling's operator by our own code. Each isotope below has VASP's error in a for the worst test with s-like spin, and for the worst with pure p or d spin, whose a comes from polarisation alone, where there was such a test. Those errors are percentages of the all-electron HSE06 value, and a positive one lies on the side away from zero. With p or d spin, much of r²SCAN's and PBEsol's difference from HSE06 in a is this error in the core's treatment, so b and the atoms' spins compare the functionals more fairly. The field gradients weren't tested in that way. Quadrupole couplings of B, Zn, Ga, Ge and In may be somewhat off. Searching 61 defects again, with three times the random moves, found a lower state at 7 of their 183 stable charges (4%).", "definitions": "Couplings are for H = S·A·I, with the state's whole spin S, and include the sign of the isotope's magnetic moment. The isotropic part a is the contact term. The axial part b is half of the dipolar principal value of largest size, so an axial tensor has a + 2b along its axis and a − b across it. At g = 2, 28.0 MHz splits a line by 1 mT. Vzz is the electric field gradient's principal value of largest size, and η is |Vxx − Vyy|/|Vzz|. In the methods other than HSE06, b and Vzz are from the principal values whose axes lie nearest to HSE06's. An atom's spin is the net spin, in electrons, of all the space that is nearer to it than to any other atom, so a vacancy's is shared among its neighbours. The parts by angular momentum are those within its PAW sphere, which misses much of a diffuse orbital and can take in some of a neighbour's. Places are in Å from the defect's middle. They and the axes are in the Cartesian frame of the primitive cell below. A small v is a vacancy.", "notes": ["The search met a lower state, at this charge or another, in which the host had rearranged further or another defect had formed. That state wasn't taken as a start."], "structure_in_HSE06": {"in_words": "One F lies between the sites, with 5 O at 2.13 to 2.66 Å, 3 Hf at 2.22 to 2.47 Å and 1 F at 2.29 Å. One F lies 0.56 Å from a 3-fold site of O, with 3 Hf at 2.15 to 2.43 Å, 1 F at 2.29 Å and 5 O at 2.53 to 2.72 Å. Those two atoms are 2.29 Å apart.", "atoms_as_element_x_y_z_spin": ["F 0.11 -0.79 -0.82 0.08", "F -0.11 0.79 0.82 0.00", "O 0.76 0.03 -2.68 0.71", "Hf 1.88 1.61 0.74 0.00", "Hf -1.12 -1.13 1.12 0.00", "Hf -0.73 1.16 -1.50 0.00", "Hf 2.20 -1.49 -1.94 0.00", "O -2.22 0.02 -0.48 0.00", "O 1.10 -3.08 -1.25 0.00", "O 0.68 3.12 1.40 0.00", "O -0.39 -0.47 3.03 0.00", "O 1.00 2.16 -1.10 0.00", "O 0.63 -2.13 1.40 0.00", "O -1.81 -2.56 -0.29 0.00", "O -1.74 2.64 -0.31 0.00", "O 2.84 0.00 -0.52 0.00", "O 2.42 0.08 2.09 0.00", "O -2.68 0.04 2.10 0.00", "O 0.97 0.38 -4.86 0.21"]}, "spin_on_all_atoms_by_element": {"HSE06": {"F": 0.08, "Hf": -0.02, "O": 0.95}, "DD-PBE0": {"F": 0.08, "Hf": -0.02, "O": 0.94}, "r²SCAN": {"F": 0.08, "Hf": -0.02, "O": 0.94}, "PBEsol": {"F": 0.09, "Hf": -0.01, "O": 0.92}}, "isotopes": {"¹⁹F": {"I": "1/2", "γ/2π_MHz/T": 40.078, "natural_abundance_percent": 100.0, "tests_on_radicals": {"with s-like spin": {"all_electron_a_in_HSE06_MHz": 999, "VASP's_error_percent": {"HSE06": -1, "r²SCAN": 7, "PBEsol": 0}}, "with pure p spin": {"all_electron_a_in_HSE06_MHz": 153, "VASP's_error_percent": {"HSE06": 32, "r²SCAN": 205, "PBEsol": 59}}, "VASP's_error_in_b_in_HSE06_percent": 1}}, "¹⁷O": {"I": "5/2", "γ/2π_MHz/T": -5.774, "Q_barn": -0.0256, "natural_abundance_percent": 0.038, "tests_on_radicals": {"with s-like spin": {"all_electron_a_in_HSE06_MHz": -275, "VASP's_error_percent": {"HSE06": 3, "r²SCAN": 15, "PBEsol": 6}}, "with pure p spin": {"all_electron_a_in_HSE06_MHz": -58.8, "VASP's_error_percent": {"HSE06": 5, "r²SCAN": 69, "PBEsol": 19}}, "VASP's_error_in_b_in_HSE06_percent": 2}}, "¹⁷⁷Hf": {"I": "7/2", "γ/2π_MHz/T": 1.728, "Q_barn": 3.37, "natural_abundance_percent": 18.6, "tests_on_radicals": {"with pure d spin": "none", "with s-like spin": {"all_electron_a_in_HSE06_MHz": 511, "VASP's_error_percent": {"HSE06": 10, "r²SCAN": 10, "PBEsol": 12}}, "VASP's_error_in_b_in_HSE06_percent": -7}}}, "about_the_shells": "No symmetry was imposed on the runs. The approximate point group has those of the crystal's operations that keep the nearby atoms within 0.07 Å (0.2 Å in a flexible network, if its bonds match), and the main spins and their couplings within 15%, in HSE06 or on a mesh if one was run. Spins and tensors are averaged over it, since the supercell and its k-point often have less symmetry than the defect. Where they split like nuclei by more than that, the group found is too low. A shell is the nuclei of one element that lie about as far from the defect's middle and whose principal values match within about 5% of the largest, by symmetry or by chance. Its values are their mean, and its place, neighbours and axis are those of one of them. Only the defect's own atoms, those with the most spin and the most strongly coupled are given, and none that lies nearly as close to the defect's image in the next cell. The values are for one frozen structure, whose spin can be gathered on fewer atoms than ESR finds. A real centre that hops or tunnels between like distortions shows their average, and one on another of the host's sites may differ.", "approximate_point_group": "C1", "shells": [{"nucleus": "¹⁹F", "count": 1, "role": "the defect's own", "place_Å": "0.11 -0.79 -0.82", "from_the_nearest_atom_with_the_most_spin_Å": 2.13, "neighbours": "1 O at 2.13 Å, 3 Hf at 2.22 to 2.47 Å and 1 F at 2.29 Å", "spin_on_each_atom": {"HSE06": 0.076, "DD-PBE0": 0.077, "r²SCAN": 0.081, "PBEsol": 0.09}, "spin_in_its_sphere_in_HSE06": {"s": 0.004, "p": 0.07}, "isotropic_a_MHz": {"HSE06": 316, "DD-PBE0": 309, "r²SCAN": 326, "PBEsol": 253}, "core's_part_of_a_in_HSE06_MHz": -102, "axial_b_MHz": {"HSE06": 150, "DD-PBE0": 151, "r²SCAN": 158, "PBEsol": 165}, "principal_values_in_HSE06_MHz": [616, 168, 164], "axis_of_b_in_HSE06": "-0.28 -0.36 0.89"}, {"nucleus": "¹⁹F", "count": 1, "role": "the defect's own", "place_Å": "-0.11 0.79 0.82", "from_the_nearest_atom_with_the_most_spin_Å": 3.69, "neighbours": "3 Hf at 2.15 to 2.43 Å and 1 F at 2.29 Å", "spin_on_each_atom": {"HSE06": 0.0, "DD-PBE0": 0.001, "r²SCAN": 0.001, "PBEsol": 0.001}, "isotropic_a_MHz": {"HSE06": -1.11, "DD-PBE0": -1.08, "r²SCAN": -0.89, "PBEsol": -1.43}, "core's_part_of_a_in_HSE06_MHz": -0.7, "axial_b_MHz": {"HSE06": 1.61, "DD-PBE0": 1.66, "r²SCAN": 1.95, "PBEsol": 2.52}, "principal_values_in_HSE06_MHz": [-3.66, 2.1, -1.77], "axis_of_b_in_HSE06": "-0.33 0.74 0.59"}, {"nucleus": "¹⁷O", "count": 1, "role": "the one with the most spin in HSE06", "place_Å": "0.76 0.03 -2.68", "neighbours": "1 F at 2.13 Å, 3 Hf at 2.16 to 2.22 Å and 1 O at 2.22 Å", "spin_on_each_atom": {"HSE06": 0.707, "DD-PBE0": 0.696, "r²SCAN": 0.662, "PBEsol": 0.582}, "spin_in_its_sphere_in_HSE06": {"s": 0.013, "p": 0.605}, "isotropic_a_MHz": {"HSE06": -66.5, "DD-PBE0": -63.0, "r²SCAN": -104, "PBEsol": -43.1}, "core's_part_of_a_in_HSE06_MHz": 97.8, "axial_b_MHz": {"HSE06": -114, "DD-PBE0": -112, "r²SCAN": -108, "PBEsol": -92.7}, "principal_values_in_HSE06_MHz": [-294, 47.7, 47.2], "axis_of_b_in_HSE06": "-0.32 -0.39 0.86", "quadrupole_coupling_eQVzz/h_MHz": {"HSE06": -11.3, "DD-PBE0": -11.1, "r²SCAN": -10.3, "PBEsol": -8.54}, "η_in_HSE06": 0.2}, {"nucleus": "¹⁷O", "count": 1, "place_Å": "0.97 0.38 -4.86", "from_the_nearest_atom_with_the_most_spin_Å": 2.22, "neighbours": "3 Hf at 2.07 to 2.16 Å and 1 O at 2.22 Å", "spin_on_each_atom": {"HSE06": 0.213, "DD-PBE0": 0.218, "r²SCAN": 0.23, "PBEsol": 0.254}, "spin_in_its_sphere_in_HSE06": {"s": 0.008, "p": 0.188}, "isotropic_a_MHz": {"HSE06": -56.4, "DD-PBE0": -54.3, "r²SCAN": -64.7, "PBEsol": -42.0}, "core's_part_of_a_in_HSE06_MHz": 30.5, "axial_b_MHz": {"HSE06": -36.0, "DD-PBE0": -36.7, "r²SCAN": -38.5, "PBEsol": -40.4}, "principal_values_in_HSE06_MHz": [-128, -20.9, -19.9], "axis_of_b_in_HSE06": "-0.13 0.05 0.99", "quadrupole_coupling_eQVzz/h_MHz": {"HSE06": -3.15, "DD-PBE0": -3.24, "r²SCAN": -3.35, "PBEsol": -3.75}, "η_in_HSE06": 0.63}, {"nucleus": "¹⁷⁷Hf", "count": 1, "place_Å": "-0.30 -1.10 -4.18", "from_the_nearest_atom_with_the_most_spin_Å": 2.16, "neighbours": "7 O at 2.06 to 2.20 Å", "spin_on_each_atom": {"HSE06": -0.016, "DD-PBE0": -0.015, "r²SCAN": -0.015, "PBEsol": -0.011}, "spin_in_its_sphere_in_HSE06": {"s": -0.001, "p": -0.001, "d": -0.016}, "isotropic_a_MHz": {"HSE06": -19.2, "DD-PBE0": -18.7, "r²SCAN": -19.1, "PBEsol": -16.7}, "axial_b_MHz": {"HSE06": -0.78, "DD-PBE0": -0.77, "r²SCAN": -0.77, "PBEsol": -0.62}, "principal_values_in_HSE06_MHz": [-20.7, -18.9, -17.8], "axis_of_b_in_HSE06": "0.35 0.66 0.67"}, {"nucleus": "¹⁷⁷Hf", "count": 1, "place_Å": "0.18 1.11 -6.73", "from_the_nearest_atom_with_the_most_spin_Å": 4.24, "neighbours": "7 O at 2.04 to 2.24 Å", "spin_on_each_atom": {"HSE06": 0.006, "DD-PBE0": 0.006, "r²SCAN": 0.006, "PBEsol": 0.007}, "spin_in_its_sphere_in_HSE06": {"p": 0.001, "d": 0.004}, "isotropic_a_MHz": {"HSE06": 11.3, "DD-PBE0": 11.6, "r²SCAN": 11.5, "PBEsol": 10.2}, "axial_b_MHz": {"HSE06": 2.7, "DD-PBE0": 2.78, "r²SCAN": 2.88, "PBEsol": 3.32}, "principal_values_in_HSE06_MHz": [16.7, 8.63, 8.53], "axis_of_b_in_HSE06": "0.42 -0.41 0.81"}, {"nucleus": "¹⁷⁷Hf", "count": 1, "place_Å": "-0.73 1.16 -1.50", "from_the_nearest_atom_with_the_most_spin_Å": 2.21, "neighbours": "6 O at 2.04 to 2.22 Å and 2 F at 2.22 to 2.43 Å", "spin_on_each_atom": {"HSE06": -0.003, "DD-PBE0": -0.003, "r²SCAN": -0.003, "PBEsol": -0.001}, "spin_in_its_sphere_in_HSE06": {"d": -0.003}, "isotropic_a_MHz": {"HSE06": -8.76, "DD-PBE0": -8.45, "r²SCAN": -8.94, "PBEsol": -7.41}, "axial_b_MHz": {"HSE06": 0.95, "DD-PBE0": 0.96, "r²SCAN": 0.91, "PBEsol": 0.93}, "principal_values_in_HSE06_MHz": [-10.0, -9.38, -6.86], "axis_of_b_in_HSE06": "0.64 -0.59 -0.48"}, {"nucleus": "¹⁷⁷Hf", "count": 1, "place_Å": "2.67 1.52 -4.54", "from_the_nearest_atom_with_the_most_spin_Å": 3.06, "neighbours": "7 O at 2.05 to 2.24 Å", "spin_on_each_atom": {"HSE06": -0.006, "DD-PBE0": -0.006, "r²SCAN": -0.006, "PBEsol": -0.005}, "spin_in_its_sphere_in_HSE06": {"d": -0.005}, "isotropic_a_MHz": {"HSE06": -6.51, "DD-PBE0": -6.22, "r²SCAN": -5.96, "PBEsol": -4.1}, "axial_b_MHz": {"HSE06": -0.19, "DD-PBE0": -0.18, "r²SCAN": -0.18, "PBEsol": -0.1}, "principal_values_in_HSE06_MHz": [-6.89, -6.48, -6.15]}], "agreement_between_methods": {"about": "Each is against HSE06. The overlap is 1 − Σ|s − s′|/Σ(|s| + |s′|) over all atoms, and is 1 where their spins are the same. The counts and the mean are over the shells above that have a principal value of 5 MHz or more in HSE06, and the mean is of the changes' sizes, in the principal value whose axis lies nearest to that of HSE06's largest. DD-PBE0 has nearly HSE06's share of exact exchange in this host, so their agreement is little test.", "DD-PBE0": {"overlap_of_the_atoms'_spins": 0.99, "shells_with_the_same_sign_of_a": "7 of 7", "same_strongest_shell": true, "mean_change_in_the_largest_principal_value_percent": 2}, "r²SCAN": {"overlap_of_the_atoms'_spins": 0.96, "shells_with_the_same_sign_of_a": "7 of 7", "same_strongest_shell": true, "mean_change_in_the_largest_principal_value_percent": 5}, "PBEsol": {"overlap_of_the_atoms'_spins": 0.88, "shells_with_the_same_sign_of_a": "7 of 7", "same_strongest_shell": true, "mean_change_in_the_largest_principal_value_percent": 14}}, "host_crystal": {"space_group": "P2_1/c", "primitive_cell_Å": ["5.1136 0.0000 -0.0068", "0.0000 5.1816 0.0000", "-0.8647 0.0000 5.2237"], "supercell_matrix": [[-1, 2, -1], [1, 2, 1], [2, -1, -1]], "nearest_image_Å": 12.4}, "run_times": ["a rough start in PBEsol or PBEsol+U, an HSE06 relaxation, and the couplings in HSE06 and then in the three other methods, in VASP (145 atoms): 5,968 s on 16 vCPUs (AMD EPYC)."]}